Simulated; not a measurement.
{"formula": "Y3Ni2Ga7", "space_group": "Cmmm", "property": "Bader charges", "method": {"name": "r²SCAN, with Bader's analysis of the density", "program": "our DFT code", "known_error": "In our tests on over 100 crystals, our DFT code's and VASP's mean charges of an element differed by 0.01 e in the median, and by about 0.3 e at most, in perchlorates, where our DFT code's match a calculation with all the electrons."}, "notes": ["Sites are numbered by element in the order of the structure's list, and are given only where an element's atoms differ by 0.05 e or more.", "A Bader charge is not an oxidation state: in a salt it's usually smaller, and in an alloy it also counts how the atoms share the space.", "Our own script averages the atoms' charges, and gives any maximum of the density on a bond between two like atoms of a non-metal or metalloid to those atoms.", "Electrons between the atoms, as in an electride, count as an atom's unless the density has a maximum there."], "structure": {"cell": {"a": 4.14, "b": 25.506, "c": 4.148}, "sites": [["Y", "2a", 0, 0, 0], ["Y", "4j", 0, 0.3181, 0.5], ["Ni", "4i", 0, 0.1303, 0], ["Ga", "2c", 0.5, 0, 0.5], ["Ga", "4i", 0, 0.2223, 0], ["Ga", "4i", 0, 0.4139, 0], ["Ga", "4j", 0, 0.0863, 0.5]], "relaxed_in": "r²SCAN", "starting_structure": "a calculated one from the Alexandria database"}, "values": {"mean_charges_e": {"Y": 1.64, "Ni": -0.85, "Ga": -0.46}, "charges_of_unlike_sites_e": {"Y1": 1.49, "Y2": 1.72, "Ga1": -0.61, "Ga2": -0.84, "Ga3": -0.23, "Ga4": -0.23}, "mean_basin_volumes_Å3": {"Y": 15.8, "Ni": 16.6, "Ga": 19.8}}, "ground_state": {"method": "r²SCAN", "program": "our DFT code", "energy_above_hull_meV_per_atom": 25, "magnetic_order": "none"}, "run_times": {"this_property": ["Our DFT code, r²SCAN single point with Bader charges (12 atoms, 480 k-points): 21 s on 16 vCPUs (Intel Xeon)."]}}